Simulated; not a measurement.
{"formula": "SrAs2O4", "space_group": "C2", "property": "piezoelectric response", "method": {"name": "r²SCAN+rVV10, from the Berry phases and stresses of strained cells, the Born charges and the vibrations at Γ, at 0 K, with the response to a field in r²SCAN", "program": "dft", "known_error": "In our tests of r²SCAN on three crystals like wurtzite, d₃₃ was 2 to 20% from the measured one, and a soft crystal's coefficients, or those whose electrons' and atoms' parts largely cancel, can be much further off."}, "notes": ["The coefficients are the independent ones of one domain, in Voigt's notation, with x along a and y in the plane of a and b. e is for a held strain, and d for a free crystal. Both change sign in the inverted crystal.", "The remaining notes are on the crystal's structure and ground state.", "The gap in r²SCAN+rVV10 is typically 20 to 30% too narrow, by our tests."], "caution": "The crystal's structure or ground state is in some doubt; see the notes after the results.", "structure": {"cell": {"a": 17.57, "b": 4.435, "c": 6.315, "beta": 93.12}, "sites": [["Sr", "4c", 0.2462, 0, 0.2501], ["As", "4c", 0.0954, 0.4641, 0.4253], ["As", "4c", 0.0915, 0.9651, 0.7835], ["O", "4c", 0.1049, 0.5706, 0.7074], ["O", "4c", 0.1067, 0.0702, 0.5047], ["O", "4c", 0.1821, 0.0103, 0.8969], ["O", "4c", 0.1896, 0.5083, 0.3677]], "relaxed_in": "r²SCAN+rVV10", "starting_structure": "a guess, made by putting other elements into another crystal's structure, and relaxing or resizing it with learned potentials"}, "values": {"largest_longitudinal_e_C_per_m2": null, "largest_longitudinal_d_pC_per_N": null, "largest_shear_d_pC_per_N": null, "size_of_hydrostatic_d_pC_per_N": null, "largest_longitudinal_g_mV_m_per_N": null, "largest_thickness_coupling_k2_percent": null, "largest_shear_thickness_coupling_k2_percent": null, "largest_clamped_film_e31f_C_per_m2": null, "largest_harvesting_figure_GPa": null, "e_C_per_m2": null, "d_pC_per_N": null}, "ground_state": {"method": "r²SCAN+rVV10", "program": "dft", "energy_above_hull_meV_per_atom": 13, "magnetic_order": "none"}, "notes_on_the_results": {"notes": ["No reliable coefficients were found. With the atoms free, the lowest eigenvalue of the elastic constants, which counts a shear's constant twice, is −3.8 GPa. That rests on the vibration at 62 cm⁻¹, a small error in which would change it greatly, so the calculation can't tell whether the crystal is mechanically stable. The lowest eigenvalue belongs to the strain ε₆, with x along a and y in the plane of a and b. What the strained cells gave in r²SCAN+rVV10 follows. Those numbers are for a cell that is held in this shape, and don't count as results. Elastic constants, with the atoms free and no field: C₁₁ = 34.1, C₁₂ = 11.0, C₁₃ = 9.6, C₂₂ = 80.2, C₂₃ = 11.0, C₃₃ = 24.1, C₄₄ = 23.0, C₅₅ = 5.2, C₆₆ = −1.9, C₁₅ = 3.2, C₂₅ = −1.2, C₃₅ = 2.1 and C₄₆ = −0.7 GPa. Piezoelectric stress coefficients, with x along a and y in the plane of a and b: e₁₄ = 0.07, e₁₆ = 0.00, e₂₁ = 0.06, e₂₂ = −0.88, e₂₃ = 0.00, e₂₅ = 0.01, e₃₄ = −0.03 and e₃₆ = 0.01 C/m².", "The remaining notes are on the crystal's structure and ground state.", "Learned potentials relaxed some other structures of this formula and put them higher, and DFT didn't calculate them, so one may still be lower."]}, "run_times": {"this_property": ["r²SCAN+rVV10 finite-difference Γ-point phonons with their ground state (14 atoms, 36 k-points): 1.9 min on 16 vCPUs (AMD EPYC).", "r²SCAN DFPT permittivity and Born charges with their ground state (14 atoms, 36 k-points, further k-points of its own for the field's response): 18 s on 16 vCPUs (AMD EPYC).", "r²SCAN+rVV10 single point with Berry-phase polarisation, 9 runs (14 atoms, 144 k-points): 10 to 16 s each on 16 vCPUs (AMD EPYC), summing to 1.9 min.", "Together these used 65 vCPU-minutes."]}}